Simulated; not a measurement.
{"formula": "LiBa3OsO6", "space_group": "R-3c", "property": "refractive index and optical absorption", "method": {"name": "r²SCAN by independent particles, moved to HSE06's gap, without excitons, local fields, phonons or spin–orbit coupling", "program": "dft", "known_error": "We have no test on magnets, and in our tests on 54 other crystals with direct gaps over 1.2 eV, it missed the refractive index measured below the gap by 3% on average."}, "notes": ["In a magnet one shift for all transitions is crude, and those within an ion's own shell, which colour many such crystals, are missing. If p, d or f levels of Os form a band edge, spin–orbit coupling mixes them, which can brighten a weak or forbidden transition, though not one that parity forbids.", "Spin–orbit coupling, which is left out, may change the gap and this spectrum.", "The onsets share the error of HSE06's gap. In our one test on a magnet of a 4d or 5d metal HSE06's gap was about 2 eV wider than the measured one, and in 44 magnetic insulators of 3d metals it missed by 0.7 eV on average.", "Coordinates of k are in the reciprocal axes of the conventional cell.", "The remaining notes are on the crystal's structure and ground state.", "With spin–orbit coupling a gap in r²SCAN is usually too narrow, so it needn't be nearer the real one than the gap without.", "The magnetic orders were compared without spin–orbit coupling, which is strong on Os, and can change which is lowest.", "r²SCAN can choose the wrong magnetic order, or give one to a crystal that really has none."], "caution": "The crystal's structure or ground state is in some doubt; see the notes after the results.", "structure": {"cell": {"a": 10.186, "c": 11.483}, "sites": [["Li", "6a", 0, 0, 0.25], ["Ba", "18e", 0.3552, 0, 0.25], ["Os", "6b", 0, 0, 0], ["O", "36f", 0.0168, 0.1636, 0.3961]], "relaxed_in": "r²SCAN", "starting_structure": "a guess, made by putting other elements into another crystal's structure, and relaxing or resizing it with learned potentials"}, "values": {"refractive_index_at_long_wavelengths": 2.1, "electronic_permittivity": 4.43, "refractive_index_at_589_nm": 2.21, "refractive_index_at_589_nm_by_polarisation": {"across c": 2.17, "along c": 2.3}, "birefringence_at_long_wavelengths": 0.066, "birefringence_at_589_nm": 0.13, "abbe_number": 7.9, "onset_of_direct_absorption_at_1_per_μm_eV": 2.76, "onset_above_band_gap_eV": 0.0, "onset_of_direct_absorption_at_10_per_μm_eV": 2.87, "direct_absorption_at_589_nm_per_μm": 0, "efficiency_of_an_ideal_solar_cell_0.5_μm_thick_by_direct_absorption_percent": 5.2}, "ground_state": {"method": "r²SCAN", "program": "dft", "energy_above_hull_meV_per_atom": 0, "magnetic_order": "antiferromagnetic"}, "notes_on_the_results": {"notes": ["Every transition is moved up by 1.21 eV, which makes the least direct gap 2.76 eV, as in HSE06. That is also its band gap.", "The transition across r²SCAN's least direct gap, at the zone-boundary point k = (0.5, 0, 0.5), is weak: its Kane energy 2|p|²/m is 0.06 eV, as a mean over polarisations (0.09 across c and 0.00 along c). No transition at that point up to 3.0 eV higher has a mean Kane energy of 1 eV.", "The polarisations' onsets lie close together: their spread, from where one reaches 1 per μm to where all do, is 0.07 eV.", "Up to 10 eV, the mean ε₂, smoothed by 0.1 eV, has peaks of 3.2 at 3.0 eV, 4.3 at 5.1 eV, 1.8 at 6.6 eV and 7.1 at 9.1 eV.", "Sunlight (AM1.5G) offers 3.5 mA/cm² above the band gap of 2.76 eV, of which a film 500 nm thick on a mirror, with no reflection at its front, absorbs 2.3. With only the radiative loss of a perfect absorber with that gap, a film's efficiency would be 5.2%.", "The remaining notes are on the crystal's structure and ground state.", "Without a U, the gap in r²SCAN of a compound with moments on an open d shell can be several times too narrow."]}, "run_times": {"this_property": ["HSE06 single point with band energies (22 atoms, 3×3×3 k-mesh, bands at 4 k-points, spin-polarised): 86 s on 16 vCPUs (Intel Xeon).", "r²SCAN single point with independent-particle optics (22 atoms, 128 k-points, 197 bands, k·p interpolation between the k-points, spin-polarised): 30 s on 16 vCPUs (AMD EPYC).", "r²SCAN single point with independent-particle optics (22 atoms, 128 k-points, 1 k-point for the optics, 73 empty bands, spin-polarised): 35 s on 16 vCPUs (Intel Xeon).", "Together these used 40 vCPU-minutes."]}}